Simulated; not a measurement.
{"formula": "K2PaU2S6", "space_group": "C2/m", "property": "refractive index and optical absorption", "method": {"name": "r²SCAN+rVV10 by independent particles, moved to HSE06's gap, without excitons, local fields, phonons or spin–orbit coupling", "program": "dft", "known_error": "In our test on PbTe, whose gap spin–orbit coupling nearly closes, this method falsely made it a solar cell of 28% efficiency."}, "notes": ["Spin–orbit coupling, which is left out, splits a partly filled f shell, and may change the gap and this spectrum markedly.", "The onsets share the error of HSE06's gap. We have no test on such magnets, and in our tests on four magnetic dioxides of actinides HSE06 missed the measured gap by 0.3 eV on average.", "Coordinates of k are in the reciprocal axes of the conventional cell.", "The remaining notes are on the crystal's structure and ground state.", "Few compounds of Pa have been made, so a missing competing phase is likelier than usual.", "A partly filled 5f shell has several states in r²SCAN, and a calculation can end in one that is up to 0.1 eV per atom above the lowest, with another gap and another ranking of the magnetic orders.", "The ground state's moments on protactinium and uranium are the spins alone, without the orbital moments that spin–orbit coupling brings. The real moments on protactinium and uranium, and their order, may be quite different, or they may vanish.", "r²SCAN puts the filled 5f levels of protactinium and uranium too high and the empty ones too low, so the real gap may be much wider than r²SCAN's.", "With spin–orbit coupling a gap in r²SCAN+rVV10 is usually too narrow, so it needn't be nearer the real one than the gap without.", "r²SCAN+rVV10 can choose the wrong magnetic order, or give one to a crystal that really has none."], "caution": "Some of these results are doubtful; see the notes after them.", "structure": {"cell": {"a": 7.047, "b": 12.15, "c": 7.79, "beta": 107.49}, "sites": [["K", "4g", 0, 0.1682, 0], ["Pa", "2c", 0, 0, 0.5], ["U", "4h", 0, 0.3349, 0.5], ["S", "4i", 0.2558, 0, 0.2953], ["S", "8j", 0.2301, 0.1648, 0.7031]], "relaxed_in": "r²SCAN+rVV10", "starting_structure": "a calculated one from the Alexandria database"}, "values": {"refractive_index_at_long_wavelengths": 3.08, "electronic_permittivity": 9.48, "refractive_index_at_589_nm": 1.95, "refractive_index_at_589_nm_by_polarisation": {"along b": 1.82, "at 6° from a": 1.9, "nearly perpendicular to the ab plane": 2.21}, "birefringence_at_long_wavelengths": 1.284, "birefringence_at_589_nm": 0.393, "abbe_number": null, "onset_of_direct_absorption_at_1_per_μm_eV": 0.86, "onset_above_band_gap_eV": 0.02, "onset_of_direct_absorption_at_10_per_μm_eV": 0.98, "direct_absorption_at_589_nm_per_μm": 14, "efficiency_of_an_ideal_solar_cell_0.5_μm_thick_by_direct_absorption_percent": 26.5}, "ground_state": {"method": "r²SCAN+rVV10", "program": "dft", "energy_above_hull_meV_per_atom": 53, "magnetic_order": "ferromagnetic", "kind_of_order_is_decided_in_this_method": false}, "notes_on_the_results": {"notes": ["Spin–orbit coupling takes much of r²SCAN+rVV10's gap, so this spectrum, which lacks it, may be far from the real one.", "Every transition is moved up by 0.58 eV, which makes the least direct gap 0.84 eV, as in HSE06. That is also its band gap.", "The transition across r²SCAN+rVV10's least direct gap, at a point near k = (0.06, 1, −0.05), is forbidden or nearly so: its Kane energy 2|p|²/m is under 0.01 eV. The first transition at that point whose mean Kane energy is 1 eV or more lies 2.98 eV higher.", "Some polarisation reaches 1 per μm at 0.85 eV, and at 0.98 eV all of them do, a spread of 0.13 eV. The first polarisation lies along b and the last perpendicular to the ab plane, 90° apart.", "Up to 8 eV, the mean ε₂, smoothed by 0.1 eV, has peaks of 13 at 1.2 eV, 2.1 at 2.2 eV and 5.0 at 4.5 eV.", "Light of 589 nm lies above the direct gap, so the index there is the real part of a complex one, which we haven't tested and which can change fast with the wavelength. The mean index rises by 0.3239 from 656 to 486 nm, for an Abbe number of 2.9, which doesn't count, since the crystal absorbs at or near those wavelengths.", "Sunlight (AM1.5G) offers 52.6 mA/cm² above the band gap of 0.84 eV, of which a film 500 nm thick on a mirror, with no reflection at its front, absorbs 52.1. With only the radiative loss of a perfect absorber with that gap, a film's efficiency would be 26.5%. That is as uncertain as the absorption near the edge.", "The shift exceeds the gap that it corrects, so the strength of the absorption near the edge is uncertain. Where that absorption is strong, the index is uncertain too, even at long wavelengths. In a magnet one shift for all transitions is crude, and those within an ion's own shell, which colour many such crystals, are missing. With Pa and uranium, spin–orbit coupling could lower the edge by anything from almost nothing to about 1.2 eV, and no value from this spectrum is corrected for that. If p, d or f levels of Pa and uranium form a band edge, spin–orbit coupling mixes them, which can brighten a weak or forbidden transition, though not one that parity forbids, and can shrink the spread between polarisations. r²SCAN+rVV10 misplaces the f levels of Pa and uranium, so the transitions from or to them are unreliable.", "The remaining notes are on the crystal's structure and ground state.", "The magnetic order is undecided, since the lowest states are too close to rank with confidence.", "The gap depends on the order: in r²SCAN+rVV10 and on the same k-points, another state, with opposed spins and no net moment, has a gap that is 0.10 eV wider."]}, "run_times": {"this_property": ["HSE06 single point with band energies, 3 runs (11 atoms, 3×3×3 k-mesh, spin-polarised): from 5.8 min to 11 min (both of those: bands at 7 k-points) on 16 vCPUs (Intel Xeon), summing to 24 min.", "PBEsol+U single point, 2 runs (11 atoms, 8 k-points, spin-polarised): 35 s to 1.8 min each on 4 vCPUs (Intel Xeon).", "PBEsol+U search for the lowest filling of the orbitals (11 atoms, 8 k-points, spin-polarised, light settings): 92 s on 4 vCPUs (Intel Xeon).", "r²SCAN+rVV10 single point with independent-particle optics, 2 runs (11 atoms, 162 k-points, spin-polarised): 93 s (1 k-point for the optics, 51 empty bands) and 16 min (93 empty bands, k·p interpolation between the k-points) on 16 vCPUs (Intel Xeon).", "Together these used 11 vCPU-hours."]}}